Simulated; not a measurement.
{"material": "amorphous SiO₂/largely crystalline HfO₂ with an oxide layer of 50% Ta and 50% V", "family": "dipole layers between amorphous silica and largely crystalline hafnia", "design": {"dopant": "Ta", "codopant": "V", "share": 50}, "added_cations_1e14_per_cm2": {"Ta": 3.63, "V": 3.63}, "method": "Learned potentials made this structure. NEP89 quenched the two films, and PET-MAD relaxed them, and then, with every mass set to 25 u, melted the middle of the stack at 5000 K, held it at 3200 K for 4.5 ps, cooled it to 1400 K in 9 ps and then to 100 K, and relaxed it. r²SCAN at 500 eV (PAW, Γ point, dipole correction) then relaxed it for up to 12 steps, towards 0.12 eV/Å. Atoms tagged 0 stayed where the potentials put them, and those tagged 2 moved as one body. The undoped stacks' and crystalline oxides' values were calculated beforehand in the DFT code, with the same PAW files. A threshold shift is the vacuum step of a blank, which is the same stack with a layer of HfO₂, less this stack's.", "check_against_measurements": "This method missed its check: for six elements, differences between mean shifts were 0.32 V off, where 0.25 was allowed and predicting no change gives 0.44. That supports a large change's direction, and not its size. The other quantities are unchecked. No measured shift was compared for V.", "limits": "There is no silicon channel, gate metal or fixed charge, and the layer was put at the interface by hand. The potentials have no explicit long-range electrostatics. PET-MAD's energies favour large dipoles more than r²SCAN's do, so it probably exaggerates differences between layers. The slab's free faces can set its gap. The melt's height is fixed by an assumed volume for each oxide, which the added thickness mostly repeats.", "note": "This is one small glass. Its step scatters from glass to glass by 0.6 to 1.2 V, depending on the layer, so only the mean of many is a prediction. A state's shares are as the DFT code divides it among the atoms, and another division would give other shares.", "zero_of_the_shifts": "The blank only adds HfO₂ to HfO₂, which should shift nothing, yet its vacuum step lies 0.26 ± 0.05 V from that of the stack with no layer, for an unknown cause. So the zero of these shifts is unsure by about that much, and those from the blank were mostly more negative than the measured ones.", "threshold_shift_of_all_cells_V": {"mean": -0.324, "standard_error": 0.056, "cells": 124, "mean_from_the_stack_with_no_layer": -0.07}, "r2SCAN": {"vacuum_step_hafnia_less_silica_eV": -0.679, "slab_gap_eV": 2.109, "highest_filled_state_shares": {"Si": 0.0, "O": 0.95, "Hf": 0.04, "V": 0.0, "Ta": 0.0}, "lowest_empty_state_shares": {"Si": 0.0, "O": 0.26, "Hf": 0.03, "V": 0.71, "Ta": 0.0}, "threshold_shift_V": -0.74, "largest_force_left_eV_per_angstrom": 0.103, "dopants": {"Ta": {"effective_coordination_number": 5.15, "oxygen_bond_angstrom": 1.954, "share_of_its_oxygens_on_Si": 0.33, "share_of_its_oxygens_on_Hf": 0.44}, "V": {"effective_coordination_number": 4.3, "oxygen_bond_angstrom": 1.752, "share_of_its_oxygens_on_Si": 0.12, "share_of_its_oxygens_on_Hf": 0.59}}, "Si_O_Si_bridges": 43, "oxygens_on_one_Si": 10, "O_O_bonds": 0}, "structure_from_the_learned_potentials": {"cell_angstrom": [10.5, 10.5, 30.0], "elements": "Si O O Si Si Si Si O O Si Si O Si O O O O O O Si O O Si O O O O Si O Si O Si O O O O O O Si O O O Si O Si O Si Si O Si O Si Si O O Si O O O O O O O Si O Si O O O O O O O O O Hf Hf Hf O O O Hf O Hf O Hf O Hf Hf Hf O O O Hf O O Hf Hf O O Hf Hf O O O Hf O O Hf O O Hf O O O O O Hf Hf O O Hf O O Hf O O Hf Hf O O O O O O O O O O O Hf O O O O O V Ta O O O O O O O O O O O O Ta O O V O Ta O O V V Ta O", "tags": "0001100000110101011101100110010111110111010011111000110111100100101010101212122222122221221121121121212111221112112121221122122221112112112111221111111111111111111111111111", "positions_angstrom": [[0.76, 0.581, 6.02], [4.452, 4.374, 8.186], [8.65, 3.185, 6.909], [1.43, 5.582, 15.932], [10.472, 5.184, 10.108], [4.683, 7.5, 6.72], [5.706, 1.906, 6.113], [0.191, 9.733, 6.727], [2.17, 0.05, 5.368], [8.631, 1.666, 6.32], [7.508, 5.202, 13.116], [4.716, 6.838, 10.392], [9.533, 9.768, 7.87], [4.8, 6.868, 18.997], [4.379, 6.017, 6.107], [0.496, 4.404, 11.333], [1.183, 1.844, 6.946], [10.193, 0.983, 11.659], [9.114, 5.247, 12.97], [6.642, 10.121, 10.937], [5.341, 3.475, 5.848], [5.794, 10.257, 9.514], [3.522, 2.279, 11.146], [3.704, 10.429, 7.623], [3.813, 7.754, 8.076], [1.52, 1.075, 13.726], [10.49, 6.756, 10.014], [9.352, 4.511, 7.513], [2.787, 3.875, 6.21], [0.24, 4.928, 13.004], [4.206, 8.718, 5.729], [6.039, 6.276, 15.741], [10.329, 10.023, 9.266], [1.845, 3.301, 19.072], [6.47, 7.531, 16.692], [6.326, 8.592, 11.421], [7.197, 1.58, 5.57], [7.037, 5.747, 14.574], [3.255, 4.323, 9.271], [6.829, 6.063, 11.9], [8.646, 0.603, 7.563], [3.926, 1.422, 9.827], [1.56, 3.396, 7.157], [2.054, 3.38, 8.702], [3.374, 7.191, 9.567], [0.839, 5.152, 14.508], [0.865, 7.56, 11.24], [0.854, 1.818, 12.456], [2.284, 7.992, 10.49], [7.62, 7.162, 7.868], [9.89, 1.242, 5.327], [4.726, 0.668, 8.653], [6.279, 7.104, 10.79], [0.334, 3.156, 13.263], [8.622, 8.436, 7.865], [9.825, 10.155, 10.816], [7.163, 6.898, 9.414], [1.95, 2.044, 11.307], [3.768, 3.837, 10.695], [9.582, 4.357, 9.109], [0.354, 4.46, 6.878], [0.014, 8.885, 11.583], [4.675, 0.869, 5.393], [4.265, 4.461, 6.562], [8.231, 10.083, 10.636], [3.661, 10.243, 5.998], [2.548, 5.783, 9.338], [8.454, 5.859, 7.284], [0.902, 6.516, 12.455], [5.608, 1.663, 7.73], [6.398, 0.759, 12.054], [6.298, 7.531, 6.981], [10.1, 6.931, 19.187], [6.533, 1.549, 24.671], [1.528, 7.231, 15.761], [5.095, 1.548, 23.145], [6.517, 1.277, 18.606], [10.351, 5.043, 23.141], [6.208, 10.296, 22.858], [8.978, 5.042, 24.609], [3.682, 6.803, 22.665], [10.345, 1.547, 23.142], [7.626, 8.683, 20.262], [5.093, 8.549, 23.15], [3.68, 10.301, 22.662], [7.681, 10.296, 24.243], [8.94, 3.287, 22.657], [3.532, 6.827, 20.55], [7.683, 6.795, 24.243], [7.684, 3.292, 24.241], [4.851, 5.046, 20.921], [5.036, 3.109, 14.91], [3.722, 8.553, 24.623], [0.852, 5.092, 19.329], [4.29, 10.139, 14.957], [8.933, 6.797, 22.658], [3.772, 10.428, 20.519], [8.91, 10.199, 20.61], [1.281, 8.548, 24.67], [10.027, 4.991, 20.94], [2.431, 6.797, 24.247], [8.513, 3.254, 20.555], [6.216, 3.296, 22.85], [10.09, 1.624, 20.965], [7.316, 6.635, 18.931], [3.41, 3.287, 20.464], [0.967, 3.295, 22.85], [6.539, 5.044, 24.67], [0.882, 1.529, 19.265], [7.504, 5.021, 20.784], [1.961, 6.835, 19.24], [2.432, 3.295, 24.244], [5.548, 5.067, 16.722], [2.786, 0.337, 18.493], [0.96, 6.797, 22.857], [4.672, 8.537, 21.071], [0.958, 10.298, 22.856], [8.596, 6.768, 20.518], [2.428, 10.298, 24.247], [8.974, 8.547, 24.613], [0.635, 5.178, 17.268], [6.216, 8.386, 18.621], [3.724, 1.548, 24.619], [3.689, 3.294, 22.661], [6.02, 5.08, 19.213], [6.208, 6.798, 22.859], [1.287, 5.045, 24.67], [10.345, 8.548, 23.143], [5.1, 5.045, 23.146], [8.045, 1.828, 17.134], [4.36, 3.778, 18.575], [10.084, 8.415, 21.09], [8.93, 10.298, 22.656], [2.161, 8.793, 20.576], [1.243, 8.718, 17.902], [6.534, 8.546, 24.673], [2.351, 5.026, 20.798], [4.825, 1.676, 20.956], [1.281, 1.551, 24.671], [2.906, 4.843, 16.087], [8.122, 0.058, 15.901], [10.472, 10.08, 19.359], [3.727, 5.046, 24.615], [8.974, 1.542, 24.616], [6.917, 3.242, 19.142], [6.98, 3.653, 12.928], [0.802, 8.318, 19.614], [0.672, 1.733, 15.381], [2.743, 2.121, 16.132], [7.695, 1.244, 20.286], [8.225, 4.564, 17.103], [1.769, 10.193, 15.875], [9.717, 0.718, 14.918], [7.361, 10.03, 17.76], [4.279, 2.086, 12.529], [2.336, 1.459, 20.712], [6.816, 9.274, 14.932], [4.654, 9.217, 17.145], [9.784, 3.291, 18.936], [4.876, 7.178, 14.904], [5.994, 2.142, 13.452], [10.0, 3.258, 15.68], [0.399, 1.475, 17.276], [5.283, 8.814, 15.455], [9.687, 8.966, 16.138], [4.196, 3.545, 16.548], [5.386, 10.241, 19.314], [7.007, 1.275, 14.716], [0.834, 8.749, 16.293], [9.129, 3.268, 17.176], [3.507, 0.362, 16.744], [4.973, 1.616, 17.178]]}, "structure_after_r2SCAN": {"cell_angstrom": [10.5, 10.5, 30.0], "elements": "Si O O Si Si Si Si O O Si Si O Si O O O O O O Si O O Si O O O O Si O Si O Si O O O O O O Si O O O Si O Si O Si Si O Si O Si Si O O Si O O O O O O O Si O Si O O O O O O O O O Hf Hf Hf O O O Hf O Hf O Hf O Hf Hf Hf O O O Hf O O Hf Hf O O Hf Hf O O O Hf O O Hf O O Hf O O O O O Hf Hf O O Hf O O Hf O O Hf Hf O O O O O O O O O O O Hf O O O O O V Ta O O O O O O O O O O O O Ta O O V O Ta O O V V Ta O", "tags": "0001100000110101011101100110010111110111010011111000110111100100101010101212122222122221221121121121212111221112112121221122122221112112112111221111111111111111111111111111", "positions_angstrom": [[0.76, 0.581, 6.02], [4.452, 4.374, 8.186], [8.65, 3.185, 6.909], [1.415, 5.44, 15.719], [10.528, 5.197, 10.047], [4.683, 7.5, 6.72], [5.706, 1.906, 6.113], [0.191, 9.733, 6.727], [2.17, 0.05, 5.368], [8.631, 1.666, 6.32], [7.514, 5.071, 12.956], [4.681, 6.759, 10.352], [9.533, 9.768, 7.87], [4.647, 6.665, 18.692], [4.379, 6.017, 6.107], [0.674, 4.404, 11.204], [1.183, 1.844, 6.946], [10.069, 0.958, 11.504], [9.111, 5.18, 12.734], [6.613, 10.016, 10.824], [5.341, 3.475, 5.848], [5.765, 10.162, 9.419], [3.463, 2.248, 11.106], [3.704, 10.429, 7.623], [3.813, 7.754, 8.076], [1.43, 0.976, 13.513], [10.484, 6.766, 9.955], [9.352, 4.511, 7.513], [2.787, 3.875, 6.21], [0.23, 4.837, 12.835], [4.206, 8.718, 5.729], [5.995, 6.054, 15.548], [10.358, 9.98, 9.239], [1.703, 3.097, 18.788], [6.378, 7.352, 16.449], [6.256, 8.526, 11.382], [7.197, 1.58, 5.57], [7.06, 5.55, 14.435], [3.251, 4.323, 9.27], [6.774, 5.967, 11.817], [8.646, 0.603, 7.563], [3.955, 1.43, 9.807], [1.56, 3.396, 7.157], [2.054, 3.38, 8.702], [3.35, 7.177, 9.544], [0.891, 4.934, 14.302], [0.85, 7.552, 11.206], [0.763, 1.75, 12.267], [2.276, 7.986, 10.47], [7.62, 7.162, 7.868], [9.89, 1.242, 5.327], [4.726, 0.668, 8.653], [6.237, 7.038, 10.748], [0.187, 3.059, 13.035], [8.622, 8.436, 7.865], [9.776, 10.078, 10.751], [7.146, 6.878, 9.394], [1.893, 1.973, 11.154], [3.723, 3.822, 10.705], [9.582, 4.357, 9.109], [0.354, 4.46, 6.878], [-0.008, 8.866, 11.567], [4.675, 0.869, 5.393], [4.265, 4.461, 6.562], [8.197, 9.916, 10.522], [3.661, 10.243, 5.998], [2.521, 5.777, 9.289], [8.454, 5.859, 7.284], [0.858, 6.493, 12.396], [5.608, 1.663, 7.73], [6.372, 0.726, 11.845], [6.298, 7.531, 6.981], [9.945, 6.75, 18.881], [6.344, 1.353, 24.358], [1.51, 7.075, 15.487], [4.906, 1.352, 22.832], [6.391, 1.086, 18.303], [10.162, 4.847, 22.828], [6.018, 10.101, 22.545], [8.789, 4.846, 24.296], [3.493, 6.607, 22.353], [10.156, 1.351, 22.829], [7.465, 8.474, 20.0], [4.904, 8.353, 22.838], [3.491, 10.105, 22.35], [7.492, 10.1, 23.93], [8.751, 3.092, 22.345], [3.372, 6.632, 20.237], [7.494, 6.599, 23.93], [7.495, 3.096, 23.928], [4.678, 4.848, 20.618], [5.038, 3.03, 14.711], [3.533, 8.357, 24.31], [0.706, 4.892, 19.041], [4.151, 9.85, 14.673], [8.744, 6.602, 22.346], [3.623, 10.22, 20.195], [8.734, 10.0, 20.296], [1.092, 8.352, 24.357], [9.851, 4.795, 20.63], [2.242, 6.602, 23.935], [8.353, 3.059, 20.25], [6.027, 3.1, 22.537], [9.92, 1.436, 20.66], [7.174, 6.435, 18.645], [3.251, 3.083, 20.179], [0.778, 3.099, 22.537], [6.35, 4.848, 24.358], [0.726, 1.334, 18.994], [7.334, 4.817, 20.492], [1.797, 6.656, 18.941], [2.243, 3.099, 23.931], [5.477, 4.877, 16.552], [2.687, 0.088, 18.179], [0.771, 6.601, 22.544], [4.522, 8.336, 20.743], [0.769, 10.102, 22.544], [8.442, 6.558, 20.219], [2.239, 10.103, 23.934], [8.785, 8.352, 24.3], [0.549, 5.043, 17.0], [6.066, 8.191, 18.374], [3.534, 1.352, 24.306], [3.5, 3.098, 22.349], [5.88, 4.88, 18.92], [6.019, 6.602, 22.546], [1.098, 4.849, 24.357], [10.156, 8.352, 22.83], [4.911, 4.849, 22.833], [7.928, 1.622, 16.858], [4.237, 3.533, 18.318], [9.932, 8.228, 20.776], [8.741, 10.102, 22.343], [2.002, 8.612, 20.258], [1.04, 8.53, 17.586], [6.345, 8.351, 24.36], [2.186, 4.84, 20.491], [4.658, 1.485, 20.646], [1.092, 1.355, 24.359], [2.869, 4.7, 15.909], [8.033, -0.187, 15.646], [10.304, 9.897, 19.05], [3.538, 4.85, 24.302], [8.785, 1.346, 24.303], [6.804, 3.052, 18.815], [7.024, 3.521, 12.737], [0.636, 8.125, 19.302], [0.534, 1.618, 15.136], [2.652, 1.948, 15.855], [7.534, 1.055, 19.996], [8.083, 4.409, 16.847], [1.652, 10.001, 15.583], [9.598, 0.577, 14.665], [7.274, 9.828, 17.505], [4.199, 1.966, 12.481], [2.176, 1.235, 20.405], [6.717, 9.052, 14.661], [4.573, 9.029, 16.854], [9.651, 3.103, 18.64], [4.829, 6.904, 14.662], [5.976, 2.05, 13.274], [9.844, 3.127, 15.427], [0.305, 1.307, 16.996], [5.194, 8.563, 15.182], [9.569, 8.733, 15.756], [4.103, 3.338, 16.32], [5.266, 10.057, 19.025], [6.871, 1.063, 14.52], [0.721, 8.564, 15.962], [8.958, 3.094, 16.91], [3.393, 0.147, 16.429], [4.858, 1.403, 16.874]]}, "run_times": ["melt and quench of 2 cells with the learned potential PET-MAD, 64 runs (172 atoms): 1,992 to 7,139 s each on 4 vCPUs (AMD EPYC, Intel Xeon).", "r²SCAN relaxation, 128 runs (172 atoms): 123 to 1,000 s each on 16 vCPUs (AMD EPYC, Intel Xeon).", "HSE06 single point, 4 runs (172 atoms): 624 to 1,039 s each on 16 vCPUs (AMD EPYC, Intel Xeon)."]}